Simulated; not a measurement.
{"material": "amorphous SiO₂/largely crystalline HfO₂ with an oxide layer of 75% Cs and 25% Pb", "family": "dipole layers between amorphous silica and largely crystalline hafnia", "design": {"dopant": "Cs", "codopant": "Pb", "share": 25}, "added_cations_1e14_per_cm2": {"Cs": 5.44, "Pb": 1.81}, "method": "Learned potentials made this structure. NEP89 quenched the two films, and PET-MAD relaxed them, and then, with every mass set to 25 u, melted the middle of the stack at 5000 K, held it at 3200 K for 4.5 ps, cooled it to 1400 K in 9 ps and then to 100 K, and relaxed it. r²SCAN at 500 eV (PAW, Γ point, dipole correction) then relaxed it for up to 12 steps, towards 0.12 eV/Å. Atoms tagged 0 stayed where the potentials put them, and those tagged 2 moved as one body. The undoped stacks' and crystalline oxides' values were calculated beforehand in the DFT code, with the same PAW files. A threshold shift is the vacuum step of a blank, which is the same stack with a layer of HfO₂, less this stack's.", "check_against_measurements": "This method missed its check: for six elements, differences between mean shifts were 0.32 V off, where 0.25 was allowed and predicting no change gives 0.44. That supports a large change's direction, and not its size. The other quantities are unchecked. No measured shift was compared for Cs. No measured shift was compared for Pb.", "limits": "There is no silicon channel, gate metal or fixed charge, and the layer was put at the interface by hand. The potentials have no explicit long-range electrostatics. PET-MAD's energies favour large dipoles more than r²SCAN's do, so it probably exaggerates differences between layers. The slab's free faces can set its gap. The melt's height is fixed by an assumed volume for each oxide, which the added thickness mostly repeats.", "note": "This is one small glass. Its step scatters from glass to glass by 0.6 to 1.2 V, depending on the layer, so only the mean of many is a prediction. A state's shares are as the DFT code divides it among the atoms, and another division would give other shares.", "zero_of_the_shifts": "The blank only adds HfO₂ to HfO₂, which should shift nothing, yet its vacuum step lies 0.26 ± 0.05 V from that of the stack with no layer, for an unknown cause. So the zero of these shifts is unsure by about that much, and those from the blank were mostly more negative than the measured ones.", "threshold_shift_of_all_cells_V": {"mean": -2.036, "standard_error": 0.105, "cells": 127, "mean_from_the_stack_with_no_layer": -1.767}, "r2SCAN": {"vacuum_step_hafnia_less_silica_eV": 0.759, "slab_gap_eV": 2.488, "highest_filled_state_shares": {"O": 0.91, "Si": 0.0, "Hf": 0.06, "Cs": 0.03, "Pb": 0.0}, "lowest_empty_state_shares": {"O": 0.31, "Si": 0.01, "Hf": 0.04, "Cs": 0.11, "Pb": 0.53}, "threshold_shift_V": -2.385, "largest_force_left_eV_per_angstrom": 0.346, "dopants": {"Cs": {"effective_coordination_number": 5.02, "oxygen_bond_angstrom": 3.033, "share_of_its_oxygens_on_Si": 0.52, "share_of_its_oxygens_on_Hf": 0.48}, "Pb": {"effective_coordination_number": 2.84, "oxygen_bond_angstrom": 2.214, "share_of_its_oxygens_on_Si": 0.33, "share_of_its_oxygens_on_Hf": 0.67}}, "Si_O_Si_bridges": 46, "oxygens_on_one_Si": 4, "O_O_bonds": 0}, "structure_from_the_learned_potentials": {"cell_angstrom": [10.5, 10.5, 30.0], "elements": "O Si O O O O O O O O O O O Si Si Si O O Si Si O O O O Si Si O Si Si O Si O Si O O O O Si O Si Si O O O Si O O O O O Si O O O O O O O Si O Si O Si O O Si Si Si Si O O O O Hf O O O Hf O O O Hf O O Hf O O Hf Hf O O Hf O O O O Hf O O O O Hf Hf O Hf O Hf Hf O Hf O O O Hf O O Hf O O Hf O O O Hf Hf O Hf O O O O Hf Hf O O Hf O O O O O Hf O O Cs Pb O O Pb Cs Cs Cs Cs O Cs O O", "tags": "1001100011101111001100100000111001101100011111010110100111100001110011001211212221112211222111111221212222212112122211212211211122122112211122211111111111111", "positions_angstrom": [[7.269, 9.234, 11.942], [8.002, 7.991, 5.953], [7.133, 3.147, 7.324], [8.04, 6.456, 9.336], [1.149, 6.498, 10.565], [8.863, 3.274, 5.416], [6.727, 7.056, 5.566], [1.797, 2.548, 8.403], [9.362, 7.483, 11.923], [5.053, 5.335, 12.99], [3.337, 7.874, 9.869], [3.029, 1.208, 6.489], [9.84, 10.144, 12.021], [5.843, 10.156, 11.854], [9.742, 3.485, 11.588], [1.404, 7.739, 14.648], [7.755, 9.486, 5.291], [6.931, 1.698, 5.067], [4.946, 4.988, 11.459], [3.072, 10.31, 13.569], [6.109, 5.636, 7.699], [7.339, 0.576, 7.427], [10.291, 3.471, 10.073], [2.779, 5.827, 8.304], [5.842, 5.8, 6.112], [6.678, 1.872, 8.194], [9.803, 2.257, 7.872], [6.895, 0.259, 5.869], [4.553, 8.83, 9.321], [1.051, 6.964, 13.18], [0.201, 6.502, 11.918], [10.271, 7.116, 8.084], [10.006, 3.238, 6.553], [3.286, 0.95, 14.667], [5.434, 3.406, 11.255], [5.298, 10.439, 5.871], [5.932, 5.756, 10.44], [6.764, 2.503, 11.191], [10.113, 4.796, 6.999], [2.876, 5.554, 6.705], [8.895, 7.682, 8.742], [7.143, 2.006, 9.712], [8.12, 3.238, 11.778], [5.127, 9.876, 10.44], [8.859, 8.973, 11.44], [0.021, 2.236, 12.355], [8.03, 8.326, 7.537], [3.439, 5.291, 10.825], [1.516, 6.285, 6.12], [4.651, 9.91, 12.962], [0.52, 0.76, 11.742], [4.183, 9.732, 8.036], [6.419, 1.171, 12.072], [0.881, 2.665, 5.904], [4.234, 6.1, 5.981], [9.03, 8.883, 9.834], [0.069, 8.38, 15.324], [1.964, 0.336, 12.382], [2.656, 6.369, 9.86], [3.01, 3.944, 6.511], [10.464, 6.344, 6.66], [6.355, 4.455, 5.297], [4.367, 0.51, 7.074], [10.146, 4.951, 12.188], [0.55, 0.993, 10.115], [6.436, 6.404, 9.075], [2.219, 2.569, 6.823], [7.271, 3.165, 5.711], [0.362, 2.277, 9.115], [5.782, 7.87, 8.948], [9.401, 7.14, 5.654], [5.075, 1.674, 7.977], [7.503, 1.76, 21.266], [9.223, 9.961, 24.505], [7.508, 3.255, 17.262], [2.31, 9.584, 19.227], [5.722, 8.498, 23.112], [9.188, 5.757, 20.778], [2.223, 0.721, 22.925], [2.224, 3.246, 23.113], [7.473, 0.755, 24.881], [7.373, 8.267, 19.292], [2.048, 1.78, 19.255], [9.405, 4.418, 19.181], [7.472, 7.379, 23.402], [3.971, 6.006, 24.873], [5.64, 7.071, 19.262], [3.992, 3.101, 19.45], [2.223, 9.963, 24.506], [3.974, 8.813, 24.933], [9.221, 0.715, 22.922], [5.816, 0.494, 20.768], [2.142, 4.298, 19.222], [9.721, 9.719, 18.875], [3.939, 1.869, 21.162], [7.446, 7.097, 21.194], [7.491, 3.174, 19.148], [3.973, 0.755, 24.877], [2.223, 8.496, 23.114], [5.574, 9.561, 19.192], [5.724, 5.972, 22.92], [2.233, 5.691, 20.798], [3.973, 2.13, 23.406], [9.223, 3.241, 23.117], [5.723, 4.715, 24.502], [7.47, 3.565, 24.932], [3.971, 7.382, 23.403], [0.451, 3.194, 19.761], [7.472, 8.813, 24.928], [3.963, 8.419, 19.775], [5.772, 1.813, 19.279], [0.474, 3.562, 24.932], [5.611, 4.331, 19.142], [5.724, 9.964, 24.505], [9.224, 8.492, 23.114], [0.47, 6.003, 24.882], [9.24, 0.524, 20.725], [0.499, 7.127, 21.279], [9.226, 5.965, 22.921], [2.243, 0.487, 20.812], [2.217, 5.97, 22.923], [3.973, 3.565, 24.931], [0.471, 4.612, 21.179], [0.564, 8.404, 19.691], [0.472, 7.376, 23.407], [2.259, 7.1, 19.3], [5.748, 5.652, 20.76], [3.789, 2.715, 17.368], [0.473, 8.812, 24.933], [7.472, 6.006, 24.873], [7.644, 8.475, 17.295], [2.222, 4.714, 24.505], [7.472, 2.128, 23.407], [3.955, 4.594, 20.985], [3.962, 7.11, 21.3], [0.473, 2.127, 23.406], [5.723, 3.247, 23.111], [0.49, 9.84, 21.094], [9.284, 7.196, 19.319], [0.483, 1.865, 21.304], [5.725, 0.721, 22.924], [9.223, 4.713, 24.505], [0.471, 0.753, 24.877], [7.598, 9.807, 20.623], [6.688, 7.353, 14.196], [2.21, 1.429, 16.867], [2.064, 6.595, 15.514], [7.489, 4.588, 20.817], [9.296, 9.806, 16.65], [4.193, 5.762, 16.982], [2.412, 4.125, 13.774], [9.776, 5.718, 16.719], [5.794, 0.46, 16.739], [3.989, 9.852, 21.164], [6.468, 3.309, 14.695], [9.287, 1.908, 19.287], [2.485, 8.928, 14.166]]}, "structure_after_r2SCAN": {"cell_angstrom": [10.5, 10.5, 30.0], "elements": "O Si O O O O O O O O O O O Si Si Si O O Si Si O O O O Si Si O Si Si O Si O Si O O O O Si O Si Si O O O Si O O O O O Si O O O O O O O Si O Si O Si O O Si Si Si Si O O O O Hf O O O Hf O O O Hf O O Hf O O Hf Hf O O Hf O O O O Hf O O O O Hf Hf O Hf O Hf Hf O Hf O O O Hf O O Hf O O Hf O O O Hf Hf O Hf O O O O Hf Hf O O Hf O O O O O Hf O O Cs Pb O O Pb Cs Cs Cs Cs O Cs O O", "tags": "1001100011101111001100100000111001101100011111010110100111100001110011001211212221112211222111111221212222212112122211212211211122122112211122211111111111111", "positions_angstrom": [[7.326, 9.148, 11.925], [8.002, 7.991, 5.953], [7.133, 3.147, 7.324], [8.053, 6.448, 9.322], [1.168, 6.425, 10.477], [8.863, 3.274, 5.416], [6.727, 7.056, 5.566], [1.797, 2.548, 8.403], [9.46, 7.446, 11.877], [5.107, 5.302, 12.985], [3.366, 7.866, 9.868], [3.029, 1.208, 6.489], [9.859, 10.119, 11.995], [5.918, 10.08, 11.809], [9.765, 3.437, 11.589], [1.547, 7.606, 14.508], [7.755, 9.486, 5.291], [6.931, 1.698, 5.067], [4.993, 4.955, 11.465], [3.124, 10.21, 13.419], [6.109, 5.636, 7.699], [7.339, 0.576, 7.427], [10.306, 3.449, 10.068], [2.779, 5.827, 8.304], [5.842, 5.8, 6.112], [6.678, 1.872, 8.194], [9.803, 2.257, 7.872], [6.895, 0.259, 5.869], [4.579, 8.818, 9.308], [1.229, 6.833, 13.039], [0.269, 6.432, 11.854], [10.271, 7.116, 8.084], [10.006, 3.238, 6.553], [3.363, 0.881, 14.463], [5.459, 3.363, 11.247], [5.298, 10.439, 5.871], [5.98, 5.712, 10.434], [6.79, 2.464, 11.196], [10.113, 4.796, 6.999], [2.876, 5.554, 6.705], [8.895, 7.682, 8.742], [7.161, 2.004, 9.698], [8.151, 3.192, 11.77], [5.226, 9.865, 10.37], [8.911, 8.928, 11.431], [0.067, 2.186, 12.321], [8.03, 8.326, 7.537], [3.493, 5.272, 10.804], [1.516, 6.285, 6.12], [4.694, 9.816, 12.846], [0.545, 0.712, 11.694], [4.183, 9.732, 8.036], [6.485, 1.098, 12.029], [0.881, 2.665, 5.904], [4.234, 6.1, 5.981], [9.052, 8.877, 9.82], [0.155, 8.175, 15.068], [1.997, 0.24, 12.248], [2.697, 6.35, 9.859], [3.01, 3.944, 6.511], [10.464, 6.344, 6.66], [6.355, 4.455, 5.297], [4.367, 0.51, 7.074], [10.154, 4.91, 12.172], [0.535, 0.955, 10.066], [6.449, 6.384, 9.081], [2.219, 2.569, 6.823], [7.271, 3.165, 5.711], [0.363, 2.262, 9.11], [5.788, 7.84, 8.922], [9.401, 7.14, 5.654], [5.075, 1.674, 7.977], [8.001, 1.135, 20.771], [9.739, 9.298, 24.026], [8.095, 2.728, 16.816], [2.823, 8.956, 18.781], [6.238, 7.835, 22.632], [9.702, 5.155, 20.3], [2.739, 0.058, 22.446], [2.739, 2.583, 22.634], [7.989, 0.092, 24.401], [7.835, 7.667, 18.869], [2.599, 1.165, 18.737], [9.942, 3.843, 18.704], [7.988, 6.716, 22.922], [4.487, 5.343, 24.393], [6.134, 6.461, 18.794], [4.544, 2.511, 18.987], [2.739, 9.3, 24.027], [4.49, 8.15, 24.453], [9.737, 0.052, 22.443], [6.31, -0.106, 20.301], [2.619, 3.685, 18.724], [10.24, 9.175, 18.446], [4.471, 1.222, 20.666], [7.944, 6.459, 20.716], [8.005, 2.567, 18.7], [4.489, 0.092, 24.397], [2.739, 7.833, 22.635], [6.047, 8.955, 18.775], [6.239, 5.309, 22.44], [2.727, 5.058, 20.332], [4.488, 1.468, 22.926], [9.738, 2.578, 22.637], [6.239, 4.052, 24.022], [7.986, 2.902, 24.452], [4.487, 6.719, 22.924], [0.941, 2.591, 19.306], [7.988, 8.15, 24.449], [4.455, 7.804, 19.37], [6.28, 1.199, 18.762], [0.99, 2.899, 24.452], [6.141, 3.743, 18.665], [6.24, 9.301, 24.026], [9.74, 7.829, 22.634], [0.986, 5.34, 24.402], [9.759, -0.103, 20.262], [1.0, 6.478, 20.774], [9.742, 5.302, 22.441], [2.752, -0.142, 20.331], [2.733, 5.307, 22.443], [4.489, 2.902, 24.452], [0.975, 3.964, 20.732], [1.07, 7.791, 19.209], [0.988, 6.713, 22.927], [2.772, 6.478, 18.853], [6.261, 5.034, 20.292], [4.327, 2.355, 16.882], [0.989, 8.149, 24.454], [7.988, 5.343, 24.393], [8.034, 8.017, 16.885], [2.738, 4.051, 24.025], [7.988, 1.465, 22.927], [4.455, 3.951, 20.49], [4.479, 6.441, 20.832], [0.989, 1.464, 22.926], [6.238, 2.584, 22.632], [1.006, 9.187, 20.632], [9.757, 6.625, 18.842], [1.013, 1.212, 20.804], [6.241, 0.058, 22.445], [9.739, 4.05, 24.026], [0.986, 0.09, 24.398], [8.104, 9.192, 20.166], [7.196, 6.988, 14.182], [2.423, 1.624, 16.484], [2.253, 6.498, 15.377], [8.013, 3.964, 20.338], [9.528, 9.597, 16.413], [4.394, 5.391, 16.65], [2.483, 4.079, 13.648], [9.976, 5.203, 16.279], [5.753, -0.325, 16.323], [4.478, 9.214, 20.748], [6.307, 2.878, 14.803], [9.784, 1.307, 18.826], [2.569, 8.836, 14.032]]}, "run_times": ["melt and quench of 2 cells with the learned potential PET-MAD, 64 runs (157 atoms): 2,016 to 4,639 s each on 4 vCPUs (AMD EPYC, Intel Xeon).", "r²SCAN relaxation, 127 runs (157 atoms): 111 to 1,214 s each on 16 vCPUs (AMD EPYC, Intel Xeon).", "HSE06 single point, 4 runs (157 atoms): 427 to 659 s each on 16 vCPUs (AMD EPYC)."]}